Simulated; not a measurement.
{"formula": "Ca5AgZn2", "space_group": "I4/mcm", "property": "relaxed structure and formation energy", "method": {"name": "r²SCAN", "program": "dft", "known_error": "On alloys and other crystals with few anions or none in our tests, it missed measured formation enthalpies by 0.05 eV per atom and volumes by 1.5% on average. Its competing phases and elements may have used any of our builds. Put on one zero, their energies agreed within 0.13 meV per atom in nine of ten, but about one magnetic run in fifty ended in another state."}, "notes": ["A learned potential took the relaxation's first steps, and DFT finished it. No distortion of lower symmetry was looked for, except any that an order of spins or orbitals brings, so the crystal may be unstable against one.", "The hull is built from a list of measured and predicted phases of these elements, in the same method. Most of those were relaxed by a learned potential and then loosely by DFT, which in a few left the potential's cell as it was.", "In our tests the cohesive energies of 22 transition metals missed by 0.4 eV per atom on average, and a compound carries its elements' errors in proportion.", "The states at the Fermi level are averaged over about 0.1 eV.", "A label such as Ca1 counts that element's sites, in the structure's order.", "The formation energy is relative to fcc Ca, fcc Ag and hcp Zn.", "Our list of phases has no other structure of this formula, so none was compared."], "structure": {"cell": {"a": 7.804, "c": 15.403}, "sites": [["Ca", "4c", 0, 0, 0], ["Ca", "16l", 0.1715, 0.6715, 0.1463], ["Ag", "4a", 0, 0, 0.25], ["Zn", "8h", 0.3847, 0.8847, 0]], "relaxed_in": "r²SCAN", "before_relaxation": {"source": "a calculated one from the Alexandria database", "space_group": "I4/mcm", "cell": {"a": 7.908, "c": 15.113}, "sites": [["Ca", "4c", 0, 0, 0], ["Ca", "16l", 0.1696, 0.6696, 0.1464], ["Ag", "4a", 0, 0, 0.25], ["Zn", "8h", 0.3815, 0.8815, 0]]}}, "values": {"formation_energy_eV_per_atom": -0.217, "energy_above_hull_meV_per_atom": 0, "cohesive_energy_eV_per_atom": 2.25, "band_gap_eV": 0.0, "states_at_fermi_level_per_eV_per_atom": 0.78, "unenhanced_sommerfeld_coefficient_mJ_per_K2_per_mol_of_atoms": 1.85, "density_g_per_cm3": 3.11, "volume_Å3_per_atom": 29.32, "magnetic_order": "none", "dimensions_of_bonding": 3, "is_polar": false, "nearest_neighbours_Å": {"Zn–Zn": 2.55, "Ca–Zn": 3.13, "Ca–Ag": 3.3}, "neighbours": {"Ca1": "4 Zn at 3.13 Å, 8 Ca at 3.67 Å and 2 Ag at 3.85 Å", "Ca2": "3 Zn (2 at 3.21 and 1 at 3.26 Å), 2 Ag at 3.30 Å and 10 Ca at 3.63 to 4.17 Å", "Ag": "10 Ca (8 at 3.30 and 2 at 3.85 Å)", "Zn": "1 Zn at 2.55 Å and 8 Ca (2 at 3.13, 4 at 3.21 and 2 at 3.26 Å)"}, "lowest_mixture_of_other_formulas": [{"formula": "Ca5Zn3", "space_group": "I4/mcm", "share_of_atoms": 0.5, "formation_energy_eV_per_atom": -0.191, "structure_is_from": "the Materials Project"}, {"formula": "Ca5Ag2Zn", "space_group": "I4/mcm", "share_of_atoms": 0.5, "formation_energy_eV_per_atom": -0.237, "structure_is_from": "Alexandria"}], "energy_above_that_mixture_meV_per_atom": -2}, "notes_on_the_results": {"notes": ["The relaxed crystal is itself among the listed phases, one from Alexandria.", "No lower state came from starting with parallel or opposed spins."]}, "run_times": {"relaxation_and_ground_state": ["The learned potential PET-MAD, first guess at the structure, which DFT may not use (16 atoms): 17 s on 4 vCPUs (Intel Xeon).", "r²SCAN single point, 8 runs (16 atoms): from 10 s (75 k-points, light settings) to 46 s (3×3×3 k-mesh, spin-polarised) on 4 vCPUs (AMD EPYC), summing to 3.6 min.", "r²SCAN single point, 4 runs (spin-polarised, light settings): from 15 s (16 atoms, 75 k-points) to 50 s (32 atoms, 64 k-points) on 16 vCPUs (AMD EPYC), summing to 1.9 min.", "r²SCAN relaxation (16 atoms, 75 k-points, 5 steps): 11 s on 16 vCPUs (AMD EPYC).", "r²SCAN single point with band energies (16 atoms, 5×5×5 k-mesh, bands at 61 k-points): 15 s on 16 vCPUs (AMD EPYC).", "Together these used 53 vCPU-minutes."]}}